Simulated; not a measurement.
{"step": "CH2CH* → CH2C* + H*", "face": "δ-Ni₂Si(100)", "about": "Part of a network of reactions for the thermal atomic layer deposition of Ni2Si on itself. The slab was cut from the crystal at rev-vdW-DF2's lattice (a = 5.016, b = 3.715, c = 7.040 Å), and is 6.9 Å thick, with its lowest 44% of atoms held and Ni outermost. In rev-vdW-DF2 it had the lowest surface energy, by only 1 to 3%, of 57 endings of 9 low-index faces that aren't polar, each in its smallest cell, at chemical potentials midway between those of the film's equilibria with its two neighbouring solids. In rev-vdW-DF2's tests of this slab with Cl, CO and an adatom, a finer k-mesh than the energies' moved an energy of adsorption by up to 0.007 eV (0.5%), a wider cell (where the site was the same) by 0.009 eV (0.7%), and more held layers by 0.07 eV (5.0%), where the percentages are of those energies' mean size. The film is taken to be this form of the crystal, though it may grow in another, or be amorphous.", "method": "Plane-wave PAW DFT in our DFT code. rev-vdW-DF2 made the structures and vibrations, from starts that learned potentials proposed, and r²SCAN+rVV10, optB88-vdW and RPBE are single points on those structures. optB88-vdW is close kin to rev-vdW-DF2, so their agreement shows little, and RPBE has no dispersion, so it binds large fragments too weakly. A star marks what is adsorbed. Each fragment is alone in its cell on a clean face, where a film that grows is crowded and rough. Energies are electronic, with no zero-point energy unless they say so. The slab is Ni48Si24, with its lowest 32 atoms held, in a cell of 1.05 nm² by 22.5 Å, with a dipole correction. Its k-mesh is 2×2 shifted for structures and 3×3 for energies, which are extrapolated from a Gaussian smearing of 0.2 eV. Each energy had a search for lower electronic states. rev-vdW-DF2's also tested for a magnet, and the other methods have spin only where it found one. Wavenumbers are with the slab held still, so by the reduced mass the stretch of a bond to one of its atoms is too low, by up to about half where that atom is much the lighter. Reactants and products are each at their lowest found, and apart, from runs that aren't among those timed here. Atoms count as bonded within 1.22 times the sum of their covalent radii plus 0.1 Å, and hollows of different stacking aren't told apart.", "search": "The learned potential PET-MAD began 18 scans and 40 guesses with the bonds half made, and refined the lowest, which it also tried at 24 other places. Another learned potential climbed from 32 copies of the lowest tops. DFT tried 3 of the lowest paths, and a lower one may exist. Moves between sites and conformers are taken to be faster than the step. One calculator jumped between all these structures, which is the likely cause of any warning on its trajectory's energy.", "known_errors": ["Against 15 barriers of small molecules on Ru, Rh, Ir and NiAl, derived from measurements (three are those of functionals that match molecular beams, one of them RPBE), the mean absolute error was 0.41 eV (46% of the mean size) in rev-vdW-DF2, 0.50 (55%) in r²SCAN+rVV10, 0.35 (39%) in optB88-vdW and 0.16 (18%) in RPBE. On average rev-vdW-DF2 put the 7 from the gas 0.56 eV (77%) too low, the 5 splittings on the surface 0.29 eV (31%) too low and the 3 recombinations 0.28 eV (22%) too high. In rev-vdW-DF2, 29 differences between them of over 0.2 eV (0.87 on average) were 58% off, and 86% had the right sign. So rev-vdW-DF2 missed our pass mark (0.2 eV and 25%, with differences under 50% off and 85% right in sign). RPBE met it. Trends between faces are barely tested. No measured case had a halogen, a precursor or a large ligand, or was on Mo or a silicide.", "A random 162 steps were searched again on PET-MAD alone, about three times as hard and from another seed. In rev-vdW-DF2 its top was over 0.1 eV lower (about 14% of a typical barrier) in 24, and that much higher in 11. Only 10 of the lower ones were converged saddles that lead to the products, and those were at most 0.5 eV lower.", "As a test of the program alone, VASP made r²SCAN+rVV10 single points on the same structures for 1099 steps of smaller fragments without spin. Its barriers differed from our DFT code's by a mean 0.004 eV (0.6% of their mean size), and by at most 0.03."], "outcome": "The top is a saddle that was converged on DFT's forces, with a negative curvature along its mode. DFT relaxations from its two sides gave the structures before and after it. Those could stop at 0.05 eV/Å, so either may be a shelf and no true minimum.", "top_above_the_reactants_eV": {"rev-vdW-DF2": 0.9, "r²SCAN+rVV10": 0.88, "optB88-vdW": 1.01, "RPBE": 0.99, "range": "0.13 eV, 14% of their mean size (0.13 eV without RPBE)"}, "reaction_energy_eV": {"rev-vdW-DF2": 0.31, "r²SCAN+rVV10": 0.27, "optB88-vdW": 0.44, "RPBE": 0.41, "range": "0.17 eV, 48% of their mean size (0.17 eV without RPBE)", "signs": "agree"}, "rates": {"about": "By transition-state theory, at kT/h over the highest in free energy of the top and the two sides, with no tunnelling, diffusion or count of equivalent paths. Where two fragments meet, a constant is per site, and is to be multiplied by both coverages. The adsorbate's atoms vibrate harmonically on a rigid slab, with imaginary modes and those under 50 cm⁻¹ raised to that, which understates the entropy of what is loosely bound.", "°C": [200, 300, 400], "forward": {"rev-vdW-DF2_zero_point_change_to_the_top_eV": -0.17, "rev-vdW-DF2_prefactor_over_the_top_at_300_°C_per_s": "1.2e+13", "log10_rate_constant_per_s": {"rev-vdW-DF2": [5.2, 6.7, 7.7], "r²SCAN+rVV10": [5.5, 6.9, 7.9], "optB88-vdW": [4.1, 5.8, 6.9], "RPBE": [4.2, 5.9, 7.0], "range": [1.4, 1.1, 1.0], "range_without_RPBE": [1.4, 1.1, 1.0]}}, "backward": {"rev-vdW-DF2_zero_point_change_to_the_top_eV": -0.01, "rev-vdW-DF2_prefactor_over_the_top_at_300_°C_per_s": "7.7e+12", "log10_rate_constant_per_s": {"rev-vdW-DF2": [6.7, 7.8, 8.6], "r²SCAN+rVV10": [6.5, 7.6, 8.4], "optB88-vdW": [7.0, 8.1, 8.8], "RPBE": [6.7, 7.8, 8.6], "range": [0.5, 0.5, 0.4], "range_without_RPBE": [0.5, 0.5, 0.4]}}}, "in_rev-vdW-DF2": {"apart": {"CH2CH*": "C to 1 Ni and 1 Si; C to 1 Ni", "CH2C*": "C to 3 Ni and 1 Si; C to 1 Ni", "H*": "H to 2 Ni"}, "along_the_path": {"before": {"eV_against_the_top_on_the_structures_mesh": -0.42, "parting_C1–H2_Å": 1.13, "bonded": "C to 2 Ni and 1 Si; C to 1 Ni"}, "top": {"eV_against_the_top_on_the_structures_mesh": 0.0, "parting_C1–H2_Å": 1.67, "bonded": "C to 2 Ni and 1 Si; H to 1 Ni; C to 1 Ni"}, "after": {"eV_against_the_top_on_the_structures_mesh": -0.33, "parting_C1–H2_Å": 2.64, "bonded": "C to 2 Ni and 1 Si; H to 1 Ni and 1 Si; C to 1 Ni"}}, "at_the_top": {"bonds_to_the_slab_Å": {"C1–Ni(s)": [1.9, 2.05], "C1–Si(s)": [1.94], "H2–Ni(s)": [1.48], "C3–Ni(s)": [2.06]}, "own_bonds_Å": {"C1–C3": 1.4, "C3–H4": 1.09, "C3–H5": 1.09}, "bader_charge_e": -0.85, "bader_charges_e": {"C1": -0.81, "H2": -0.05, "C3": -0.1, "H4": 0.05, "H5": 0.06}, "work_function_eV": {"clean": 4.95, "with_it": 4.72}, "d_band_centre_of_the_bonded_atoms_when_clean_eV": -1.33, "largest_move_of_a_slab_atom_Å": 0.24, "wavenumbers_cm-1": "675i 151 272 303 349 415 461 596 855 985 1271 1423 1951 3000 3077", "structure_Å": "C1 0.00 0.00 0.88; H2 0.16 -1.58 1.41; C3 -0.80 0.53 1.91; H4 -1.29 -0.13 2.62; H5 -0.62 1.55 2.26; Si(s) 0.57 0.72 -0.83; Ni(s) 0.84 -1.51 0.09; Ni(s) -1.66 0.89 0.07"}}, "run_times": ["a search for a fragment's poses with the learned potential PET-MAD (77 atoms): 173 s on 16 vCPUs (AMD EPYC).", "a search for a step's saddles with the learned potential PET-MAD (77 atoms): 1,176 s on 16 vCPUs (AMD EPYC).", "rev-vdW-DF2 search for a saddle and its ends in our DFT code, with the learned potential PET-MAD choosing the steps (77 atoms): 661 s on 16 vCPUs (AMD EPYC).", "rev-vdW-DF2 relaxation of a slab in our DFT code (72 atoms): 23 s on 16 vCPUs (AMD EPYC).", "rev-vdW-DF2 single point on a slab in our DFT code, with a search for lower electronic states, 3 runs (72 to 77 atoms): 21 to 332 s each on 16 vCPUs (AMD EPYC).", "r²SCAN+rVV10 single point on a slab in our DFT code, with a search for lower electronic states, 2 runs (72 to 77 atoms): 89 to 120 s each on 16 vCPUs (AMD EPYC).", "optB88-vdW single point on a slab in our DFT code, with a search for lower electronic states, 2 runs (72 to 77 atoms): 32 to 156 s each on 16 vCPUs (AMD EPYC, Intel Xeon).", "RPBE single point on a slab in our DFT code, with a search for lower electronic states, 2 runs (72 to 77 atoms): 26 to 27 s each on 16 vCPUs (AMD EPYC).", "searches for saddles and their ends with a learned potential, and not DFT (77 atoms): 17 s on one shared H100.", "rev-vdW-DF2 force constants of an adsorbate by finite differences in our DFT code (77 atoms): 273 s on 16 vCPUs (AMD EPYC)."]}